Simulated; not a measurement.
{"formula": "Ba2CuAu3As4", "space_group": "P-4m2", "property": "orbital make-up of the electronic states", "method": {"name": "r²SCAN, with Löwdin's projections of the states", "program": "our DFT code", "known_error": "In our tests on 61 crystals, our DFT code and VASP agreed within 0.05 eV on a centre and 1 point on a share nine times in ten, but another choice of orbitals often changes a share by 10 to 60% of itself, and typically moves a centre by 0.1 eV, or by 0.3 for an early metal's d and 0.7 for a metal's p."}, "notes": ["Our DFT code projects the states on free atoms' orbitals, made orthogonal by Löwdin's method, and our own script averages over energy, so counts and shares are approximate.", "A shell's centre is the mean energy of the middle 80% of its filled states, over all its element's atoms, and its marks are the means around their 10% and 90% points. Its count includes its share of the bonds, so a formally empty shell has one too.", "Energies are from the Fermi level, and states are counted down to −12 eV, or −17 for Ba 5p, As 4s and As 4p. A shell may have gaps between its marks, so its centre is a mean and needn't be a level. Weight in a distant band can pull a mark far out, and the centre too.", "Densities of states are of both spins, and are converged to about 5%, except beside narrow peaks and in dips. Those at the Fermi level are averaged over about 0.1 eV, so beside a steep edge they take in its tail.", "The rest of the states lies in shells that aren't named, such as most elements' outer s, or in no orbital, as between the atoms. Most metals' empty p shells aren't projected on, so their neighbours' counts and shares take in part of that weight.", "The empty d shell of Ba is projected on for the shares, and not for the counts.", "The d shell of Ba is wide enough to take in part of the neighbours' states, so its weight at the Fermi level can be too high.", "These states are calculated without spin–orbit coupling, which would split Au 5d and Ba 5p."], "values": {"filled_shells": {"Ba 5p": {"electrons_per_atom": 6.0, "centre_eV": -13.61, "lower_mark_eV": -13.9, "upper_mark_eV": -12.5}, "Cu 3d": {"electrons_per_atom": 9.8, "centre_eV": -2.56, "lower_mark_eV": -3.3, "upper_mark_eV": -1.6}, "Au 5d": {"electrons_per_atom": 9.6, "centre_eV": -4.95, "lower_mark_eV": -6.1, "upper_mark_eV": -3.0}, "As 4s": {"electrons_per_atom": 1.8, "centre_eV": -10.98, "lower_mark_eV": -12.7, "upper_mark_eV": -4.6}, "As 4p": {"electrons_per_atom": 4.0, "centre_eV": -3.29, "lower_mark_eV": -6.3, "upper_mark_eV": -0.7}}, "states_at_the_fermi_level_per_eV_per_atom": 0.41, "mean_states_per_eV_per_atom_in_ranges_from_the_fermi_level": {"−1.5 to 0 eV": 0.48, "−0.3 to 0 eV": 0.4, "0 to 0.3 eV": 0.34, "0 to 1.5 eV": 0.23}, "shares_at_the_fermi_level_percent": {"As 4p": 60, "Au 5d": 15, "Ba 5d": 10, "Cu 3d": 5, "As 4s": 3, "the rest": 7}, "states_at_the_fermi_level_per_eV_per_atom_of_its_element": {"Ba 5d": 0.21, "Cu 3d": 0.2, "Au 5d": 0.21, "As 4s": 0.028, "As 4p": 0.61}}, "structure": {"cell": {"a": 4.659, "c": 10.391}, "sites": [["Ba", "2g", 0, 0.5, 0.2468], ["Cu", "1a", 0, 0, 0], ["Au", "1b", 0.5, 0.5, 0], ["Au", "2g", 0, 0.5, 0.6221], ["As", "1c", 0.5, 0.5, 0.5], ["As", "1d", 0, 0, 0.5], ["As", "2g", 0, 0.5, 0.8761]], "relaxed_in": "r²SCAN", "starting_structure": "a calculated one from the Alexandria database"}, "ground_state": {"method": "r²SCAN", "program": "our DFT code", "energy_above_hull_meV_per_atom": 77, "magnetic_order": "none"}, "notes_on_the_results": {"notes": ["Within 1.5 eV of the Fermi level the density of states, per eV and atom and averaged over about 0.1 eV, is highest (0.67) at −1.25 eV. Within 1.5 eV of the Fermi level it is lowest (0.15) at +0.75 eV."]}, "run_times": {"this_property": ["Our DFT code, r²SCAN single point with density of states, 2 runs (10 atoms, 256 k-points, 1,372-point k-mesh for the density of states): 44 s each on 16 vCPUs (AMD EPYC).", "Of these, the runs added for the analysis of the shells (methods run: r²SCAN) used 12 vCPU-minutes.", "Of these, the runs added for the analysis of the Fermi level (methods run: r²SCAN) used 12 vCPU-minutes.", "A calculation may also rest on runs that weren't added for it."]}}